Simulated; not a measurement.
{"fragment": "I", "formula": "I", "covered_by": "Cl*, 7 in the cell, or 6.9 a nm²", "face": "Ru(0001)", "about": "Part of a network of reactions for the thermal atomic layer deposition of Ru on itself. The slab was cut from the crystal at rev-vdW-DF2's lattice (a = 2.711, c = 4.276 Å), and is 6.4 Å thick, with its lowest 50% of atoms held. In rev-vdW-DF2's tests of this slab with Cl, CO and an adatom, a finer k-mesh than the energies' moved an energy of adsorption by up to 0.01 eV (0.5%), a wider cell (where the site was the same) by 0.01 eV (0.6%), and more held layers by 0.07 eV (3.3%), where the percentages are of those energies' mean size.", "method": "Plane-wave PAW DFT in our DFT code. rev-vdW-DF2 made the structures and vibrations, from starts that learned potentials proposed, and r²SCAN+rVV10, optB88-vdW and RPBE are single points on those structures. optB88-vdW is close kin to rev-vdW-DF2, so their agreement shows little. RPBE has no dispersion, so it binds large fragments too weakly, to the slab and to each other. A star marks what is adsorbed. Energies are electronic, with no zero-point energy unless they say so. PET-MAD ran with D3 dispersion. The slab is Ru64, with its lowest 32 atoms held, in a cell of 1.02 nm² by 22.5 Å, with a dipole correction. Its k-mesh is 2×2 shifted for structures and 3×3 shifted for energies, which are extrapolated from a Gaussian smearing of 0.2 eV. Each energy had a search for lower electronic states. rev-vdW-DF2's also tested for a magnet, and the other methods have spin only where it found one. In a bond or a structure the slab's atoms are marked (s) and the layer's (l), and z is from the slab's highest atom under the layer alone. Atoms count as bonded within 1.22 times the sum of their covalent radii plus 0.1 Å, and hollows of different stacking aren't told apart. Wavenumbers are with the slab held still, so by the reduced mass the stretch of a bond to one of its atoms is too low, by up to about half where that atom is much the lighter. The layer is held still too, so the stretch of a heavy atom's bond to one of its light atoms can be several times too low. The layer's copies are spectators, and whatever the equation names is added to them. Every structure has that same count, which stay whole on the slab but are arranged anew, and its energy is taken against the layer alone, as its own search arranged it, which needn't be the lowest way. What is added can squeeze the spectators into the rest of a small cell, which can cost more than on a wide face at this coverage. Only a metal atom that is added, bare or in a complex, may bond to spectators, and not if one of its ligands is their like. Any other bond to one counts as another species, and so as another step. Whether such a layer would form, or last at a process's temperature, isn't tested here.", "the_layer_alone_in_rev-vdW-DF2": {"copies_by_their_bonds": {"Cl to 2 Ru": 6, "Cl to 3 Ru": 1}}, "known_errors": ["Against 9 binding energies of H, O and small molecules on Ru, Rh and Ir, derived from measurements, the mean absolute error was 0.33 eV (29% of the mean size) in rev-vdW-DF2, 0.49 (43%) in r²SCAN+rVV10, 0.33 (29%) in optB88-vdW and 0.29 (25%) in RPBE. In rev-vdW-DF2, all of them were too strong. RPBE's error is mostly that of NH₃ and two alkanes, which it binds too weakly or not at all. In rev-vdW-DF2, 7 differences between them of over 0.2 eV (0.61 on average) were 25% off, and 100% had the right sign. So rev-vdW-DF2 missed our pass mark (0.2 eV and 25%, with differences under 50% off and 85% right in sign). Trends between faces are barely tested. No measured case had a halogen, a precursor or a large ligand, or was on Mo or a compound.", "That check is of clean faces. Among spectators only two values were checked, water's binding among O on Ru and CO's barrier to burning among O on Rh (with 0.44 of a layer, against the measured 0.5), and the mean absolute error was 0.18 eV (20% of the mean size) in rev-vdW-DF2, 0.33 (37%) in r²SCAN+rVV10, 0.18 (21%) in optB88-vdW and 0.27 (30%) in RPBE. These are too few for a pass.", "A lower arrangement may exist. A fragment that is no step's reactant has seldom had such a start.", "Of 161 random states and tops on covered faces, a search twice as long from another seed found one lower by over 0.1 eV for 29 (18%), by 1.12 eV at most, and only a higher one for 25. It found one for 1 of the 2 that had none.", "In 14 random cases with no spin in the narrower cells, VASP's r²SCAN+rVV10 gave the saddles' heights over their two ends within 0.008 eV of this program's on average (1.0% of their mean size), and 0.04 eV at worst."], "search": "The learned potential PET-MAD relaxed 72 starts, and then 32 changes to the lowest. Some were set aside, as it bonded to a spectator (1 start). Another learned potential relaxed the lowest again. DFT relaxed 5 of the proposed structures.", "reaction": "I(g) → I*", "its_energy_eV": {"covered": {"rev-vdW-DF2": -2.37, "r²SCAN+rVV10": -2.46, "optB88-vdW": -2.3, "RPBE": -1.39, "range": "1.07 eV, 50% of their mean size (0.16 eV without RPBE)", "signs": "agree"}, "clean": {"rev-vdW-DF2": -3.7, "r²SCAN+rVV10": -3.9, "optB88-vdW": -3.61, "RPBE": -2.98}}, "rise_from_the_clean_face_eV": {"rev-vdW-DF2": 1.33, "r²SCAN+rVV10": 1.44, "optB88-vdW": 1.3, "RPBE": 1.59, "range": "0.29 eV, 20% of their mean size (0.14 eV without RPBE)", "signs": "agree"}, "in_rev-vdW-DF2": {"bonded": "I to 3 Ru", "bonded_on_the_clean_face": "I to 3 Ru", "bonds_to_the_slab_Å": {"I1–Ru(s)": [2.67, 2.83, 2.83]}, "bader_charge_e": -0.09, "work_function_eV": {"the_layer_alone": 5.51, "with_it": 5.34}, "wavenumbers_cm-1": "68 71 131", "to_the_nearest_spectators_Å": ["I1–Cl(l) 3.70", "I1–Cl(l) 3.70", "I1–Cl(l) 3.83"], "structure_Å": "I1 0.00 0.00 2.28; Ru(s) -1.16 -0.67 -0.03; Ru(s) 1.54 -0.65 0.00; Ru(s) 0.21 1.66 0.00; Cl(l) 0.49 3.66 2.05; Cl(l) 3.38 -1.47 2.03; Cl(l) -3.67 1.08 1.99"}, "run_times": ["a search for a fragment's layers with the learned potential PET-MAD (77 atoms): 969 s on 16 vCPUs (AMD EPYC).", "anneals by molecular dynamics, and relaxations with a learned potential, and not DFT (71 atoms): 131 s on one shared H100.", "relaxations with a learned potential, and not DFT, 2 runs (71 to 72 atoms): 1 s each on one shared H100.", "rev-vdW-DF2 relaxation of a slab in our DFT code, 9 runs (71 to 72 atoms): 69 to 393 s each on 16 vCPUs (AMD EPYC, Intel Xeon).", "rev-vdW-DF2 single point on a slab in our DFT code, with a search for lower electronic states, 3 runs (71 to 72 atoms): 17 to 472 s each on 16 vCPUs (AMD EPYC, Intel Xeon).", "a search for a fragment's poses with the learned potential PET-MAD (65 atoms): 50 s on 16 vCPUs (AMD EPYC).", "a search for a fragment's poses among spectators with the learned potential PET-MAD (72 atoms): 277 s on 16 vCPUs (AMD EPYC).", "r²SCAN+rVV10 single point on a slab in our DFT code, with a search for lower electronic states, 2 runs (71 to 72 atoms): 113 to 198 s each on 16 vCPUs (AMD EPYC, Intel Xeon).", "optB88-vdW single point on a slab in our DFT code, with a search for lower electronic states, 2 runs (71 to 72 atoms): 39 to 139 s each on 16 vCPUs (AMD EPYC, Intel Xeon).", "RPBE single point on a slab in our DFT code, with a search for lower electronic states, 2 runs (71 to 72 atoms): 28 to 35 s each on 16 vCPUs (AMD EPYC).", "rev-vdW-DF2 force constants of an adsorbate by finite differences in our DFT code (72 atoms): 90 s on 16 vCPUs (AMD EPYC)."]}